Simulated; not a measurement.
{"formula": "ScVRh2Sb2", "space_group": "Pmn2_1", "property": "band gap under pressure", "method": {"name": "r²SCAN, from cells of slightly less and more volume with the shape and atoms relaxed, at 0 K", "program": "dft", "known_error": "In our tests of r²SCAN on nine mostly stiff crystals without moments, the gap's dE/d ln V was on average 1.0 eV from the measured one and its dE/dP 7 meV per GPa, though a soft crystal's error per GPa can be many times that."}, "notes": ["The slopes leave out spin–orbit coupling, which can change them."], "caution": "Some of these results are doubtful; see the notes after them.", "structure": {"cell": {"a": 4.366, "b": 8.651, "c": 6.133}, "sites": [["Sc", "2a", 0, 0.125, 0], ["V", "2a", 0, 0.6221, 0.0225], ["Rh", "2a", 0, 0.3892, 0.2792], ["Rh", "2a", 0, 0.8536, 0.2402], ["Sb", "2a", 0, 0.1232, 0.4958], ["Sb", "2a", 0, 0.627, 0.5325]], "relaxed_in": "r²SCAN", "starting_structure": "a calculated one from the Open Quantum Materials Database"}, "values": {"gap_slope_with_pressure_meV_per_GPa": -1.8, "gap_slope_with_log_volume_eV": 0.25, "least_direct_gap_slope_with_log_volume_eV": -0.14, "hydrostatic_bulk_modulus_GPa": 141}, "ground_state": {"method": "r²SCAN", "program": "dft", "energy_above_hull_meV_per_atom": 0, "band_gap_eV": 0.37, "band_gap_with_spin_orbit_eV": 0.35, "magnetic_order": "none"}, "notes_on_the_results": {"notes": ["With 1% less and more volume (steps of 0.01 in ln V), and the shape and atoms relaxed, the pressure changes by +1.45 and −1.37 GPa, which is a bulk modulus of 141 GPa. Each 1% of volume changes a by 0.32%, b by 0.35% and c by 0.33%.", "The r²SCAN gap changes by −3 meV when squeezed and by +2 meV when stretched, so dE/d ln V is 0.25 eV and dE/dP is −1.8 meV per GPa.", "The least direct gap changes by +2 meV when squeezed and by −1 meV when stretched, so its dE/d ln V is −0.14 eV and its dE/dP is 1.0 meV per GPa.", "A slope of under 1 eV in the volume is within the method's error, so even its sign is unsure.", "The remaining notes are on the crystal's structure and ground state.", "In r²SCAN, a gap as narrow as this crystal's is often half the real one, or less."]}, "run_times": {"this_property": ["r²SCAN relaxation in a fixed cell, 6 runs (12 atoms, 180 k-points): from 15 s to 57 s (both of those: 4 steps) on 16 vCPUs, summing to 2.8 min.", "r²SCAN single point with band energies, 3 runs (12 atoms, 96 k-points, bands at 56 k-points): 40 to 42 s each on 4 vCPUs (Intel Xeon), summing to 2.0 min.", "Together these used 53 vCPU-minutes."]}}